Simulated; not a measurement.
{"film": "amorphous In–Ga–Zn oxide (In:Ga:Zn = 3:1:1)", "defect": "an oxygen vacancy", "method": "Plane-wave PAW DFT in VASP 6.6.1, with the potentials In_d, Ga_d_GW, Zn, O and H, at 450 eV, in a periodic amorphous cell of about 72 metal atoms, made self-consistent at the one k-point (¼, ¼, ¼). Each run begins with a rough one in PBEsol, which in a charged cell gives a BRMIX warning, as it starts from neutral atoms. Every run is a single point at a structure that r²SCAN relaxed in our DFT code, in a cell that a learned potential had quenched. A defect's structure is a minimum from a search about one site. It needn't be the lowest there, nor its charge the stable one. The cell has one defect for about 100 O, and a uniform background cancels any charge. Its O are matched to the perfect film's by the least movement, which also names any vacant site, and a distance from the defect is from the nearest of that site and its H. The O K edge is the absorption of X-rays by one O's 1s electron, in the dipole approximation, as the mean of three polarisations. The cell is made self-consistent, without spin, with a whole 1s electron or half of one taken from that O and from the cell, in the meta-GGA r²SCAN or LAK. With that density held, the empty levels are found at four special k-points. A line's energy is its level, plus the cost in total energy of the whole hole in the same functional, plus one constant for each method, which puts crystalline ZnO's highest peak at 537.6 eV, the median of seven published spectra, which span 1.1 eV. Lines are Gaussians, 1 eV wide at half height, and there are no vibrations or excitations of a second electron. Everything is for 528 to 548 eV. The edge is where the cross-section first reaches 0.25 Mb, the mean energy is weighted by it, and a peak is a maximum that stands out by 3% of the highest. An initial-state shift is the depth of r²SCAN's 1s level with no hole, less the mean in the perfect cell. For that, the levels of the half of the atoms that lie furthest from the defect are aligned with the perfect cell's. The O is the hydroxyl's, or at a vacancy the one within 4 Å whose level the vacancy changes most, up or down. It's compared with the O at the same site of the perfect film. A film's spectrum would be the mean over all its O. The initial-state shifts aren't corrected for the charged defect's periodic images or background. In, Ga and Zn count as bonded to O within 2.65, 2.35 and 2.5 Å, and to H within 2.45, 2.2 and 2.25, and H to O within 1.3.", "film's_making": "The film is modelled by 8 cubic, periodic and stoichiometric cells of 168 atoms, with no surface and no hydrogen of their own. A learned potential cooled each from a melt, at 10 K/ps from 1,900 to 700 K, at no pressure. r²SCAN relaxed the cells to zero pressure, though a cube keeps a shear stress of about 1 GPa, and aged them: it put a vacancy (neutral, and +2) or a proton at each O, or a hydride beside each metal atom, relaxed, undid that and relaxed again, and kept any form that was over 0.04 eV lower with no O–O or metal–metal bond. A wider search can still find lower ones. A sputtered or ALD film isn't made so, and its structure may differ.", "known_errors": "At three sites in r²SCAN with a whole hole, a 3×3×3 mesh in place of the four k-points changed the cross-section by 1% on average, and moved the edge and peaks by at most 0.1 eV, though a faint peak can come or go. No larger cell was tried, and no second code has repeated a spectrum.", "lab_check": "Six measured peaks of crystalline β-Ga₂O₃, In₂O₃ and Mg(OH)₂ were compared with our nearest ones. On the scale that we had fixed beforehand, from the highest peaks of ZnO and MgO, r²SCAN's with a whole hole were 1.0 eV off on average, or 30% of the peaks' spacing, which misses our bar of 15%. That matched different peaks of MgO, so after seeing the spectra we set the scale here on ZnO alone. On it the miss is 0.5 eV (15%) with a whole hole in either functional, which is no fresh test. Half a hole does as well on the oxides, but gives no separate first peak in the hydroxide. The heights weren't checked, and we found no measured spectrum of a film like these or of a defect.", "series": "O K edges: oxygen vacancies in amorphous In–Ga–Zn oxide (In:Ga:Zn = 3:1:1)", "cell": {"name": "cell 1, site 112", "atoms_with_no_defect": "In42 Ga14 Zn14 O98", "side_Å": 13.01, "film's_density_g/cm³": 6.27}, "charge": "+2", "metals_about_the_vacant_site_in_the_perfect_film": "In2Ga", "atoms_within_4_Å_of_the_defect_or_described_below,_by_their_numbers_in_this_cell,_xyz_in_Å": "the vacant site: 0.00 0.00 0.00; O 129: -1.54 -0.21 -1.03; Ga 52: 0.00 0.71 -1.78; O 108: -0.11 0.14 2.02; In 12: -1.71 -0.95 0.98; O 87: 1.52 1.32 -0.89; In 41: 1.62 0.95 1.19; O 151: 1.63 -1.63 -0.92; O 147: 2.70 -0.92 1.34; O 150: -0.46 -2.75 1.49; O 131: -0.77 2.34 -2.24; O 101: 0.11 -0.37 -3.32; In 37: 1.57 -2.98 0.67; O 81: 1.41 3.11 1.19; O 71: -1.68 3.16 0.62; O 99: -3.21 0.24 1.79; In 30: -1.59 -1.84 -2.98; Ga 54: -0.81 0.67 3.71; In 9: 1.58 -1.91 -2.98; In 22: 3.67 -1.15 -0.62; In 24: -3.46 0.69 -1.72; O 82: -0.09 -3.15 -2.40", "about_this_form": ["The film doesn't go back once this defect is undone, so its changes include a lasting rearrangement."], "O": "atom 87", "is": "the most changed O within 4 Å", "neighbours_(and_how_many_O_each_metal_has)": "Ga at 1.86 Å (4 O), In at 2.12 Å (5 O), In at 2.37 Å (6 O)", "from_the_defect_Å": 2.2, "in_the_perfect_film": "Zn at 1.97 Å (4 O), In at 2.14 Å (6 O), In at 2.31 Å (6 O), In at 2.51 Å (6 O)", "moved_from_there_Å": 1.27, "initial-state_shift_in_r²SCAN_eV": 0.26, "of_which_the_change_from_the_perfect_film_eV": 0.66, "absorption_in_the_perfect_film": {"cross-section_in_Mb_at_every_0.5_eV_from_528_eV": {"r²SCAN, whole hole": "0.00 0.00 0.00 0.00 0.02 0.09 0.24 0.45 0.61 0.75 0.93 1.01 0.91 0.74 0.59 0.52 0.54 0.62 0.64 0.63 0.65 0.67 0.68 0.63 0.54 0.45 0.38 0.37 0.38 0.38 0.38 0.38 0.39 0.39 0.39 0.37 0.31 0.28 0.29 0.33 0.36", "r²SCAN, half a hole": "0.00 0.00 0.01 0.02 0.07 0.16 0.30 0.46 0.61 0.80 0.98 1.09 1.03 0.86 0.72 0.67 0.70 0.70 0.70 0.73 0.77 0.85 0.89 0.82 0.70 0.56 0.49 0.46 0.45 0.45 0.45 0.47 0.47 0.48 0.47 0.40 0.34 0.32 0.34 0.37 0.39", "LAK, whole hole": "0.00 0.00 0.00 0.01 0.03 0.11 0.27 0.47 0.62 0.77 0.92 0.99 0.88 0.71 0.57 0.51 0.54 0.61 0.59 0.58 0.62 0.63 0.64 0.60 0.52 0.44 0.38 0.39 0.40 0.38 0.38 0.37 0.37 0.38 0.38 0.34 0.30 0.28 0.30 0.33 0.36"}, "peaks_in_eV_(and_Mb)": {"r²SCAN, whole hole": "533.4 (1.01), 538.9 (0.68)", "r²SCAN, half a hole": "533.5 (1.09), 538.9 (0.89), 544.6 (0.49)", "LAK, whole hole": "533.4 (0.99), 536.6 (0.61), 538.9 (0.64)"}, "edge_eV": {"r²SCAN, whole hole": 531.02, "r²SCAN, half a hole": 530.82, "LAK, whole hole": 530.94}, "mean_energy_eV": {"r²SCAN, whole hole": 538.11, "r²SCAN, half a hole": 538.19, "LAK, whole hole": 538.07}}, "absorption_with_the_defect": {"cross-section_in_Mb_at_every_0.5_eV_from_528_eV": {"r²SCAN, whole hole": "0.00 0.00 0.00 0.00 0.01 0.05 0.13 0.33 0.63 0.93 1.21 1.29 1.08 0.77 0.56 0.49 0.50 0.51 0.49 0.48 0.51 0.48 0.41 0.40 0.40 0.39 0.41 0.43 0.45 0.48 0.48 0.48 0.46 0.41 0.37 0.39 0.43 0.44 0.41 0.40 0.43", "r²SCAN, half a hole": "0.00 0.00 0.00 0.01 0.03 0.08 0.20 0.38 0.55 0.76 1.08 1.37 1.44 1.13 0.76 0.64 0.69 0.71 0.64 0.61 0.60 0.54 0.52 0.50 0.46 0.46 0.47 0.49 0.54 0.55 0.55 0.57 0.52 0.44 0.44 0.47 0.49 0.47 0.44 0.47 0.49", "LAK, whole hole": "0.00 0.00 0.00 0.00 0.01 0.05 0.15 0.36 0.67 0.95 1.19 1.25 1.05 0.77 0.58 0.49 0.47 0.47 0.44 0.45 0.50 0.47 0.39 0.37 0.38 0.37 0.39 0.41 0.43 0.47 0.49 0.48 0.46 0.41 0.37 0.39 0.43 0.43 0.40 0.40 0.43"}, "peaks_in_eV_(and_Mb)": {"r²SCAN, whole hole": "533.3 (1.30), 542.6 (0.48), 546.3 (0.44)", "r²SCAN, half a hole": "533.8 (1.46), 536.3 (0.72), 543.5 (0.57), 546.0 (0.49)", "LAK, whole hole": "533.3 (1.26), 538.1 (0.50), 543.0 (0.49), 546.2 (0.44)"}, "edge_eV": {"r²SCAN, whole hole": 531.34, "r²SCAN, half a hole": 531.16, "LAK, whole hole": 531.28}, "mean_energy_eV": {"r²SCAN, whole hole": 538.32, "r²SCAN, half a hole": 538.38, "LAK, whole hole": 538.29}}, "change_from_the_perfect_film_eV": {"edge": {"r²SCAN, whole hole": 0.32, "r²SCAN, half a hole": 0.33, "LAK, whole hole": 0.34}, "mean energy": {"r²SCAN, whole hole": 0.21, "r²SCAN, half a hole": 0.19, "LAK, whole hole": 0.22}}, "run_times": ["r²SCAN ground state, with core levels and field gradients, in VASP, 2 runs (167 to 168 atoms): 529 to 627 s each on 16 vCPUs (Intel Xeon).", "r²SCAN single point with a core hole, and its absorption at that density, in VASP, 2 runs (167 to 168 atoms): 2,075 to 2,578 s each on 16 vCPUs (AMD EPYC, Intel Xeon).", "r²SCAN single point with half a core hole, and its absorption at that density, in VASP, 2 runs (167 to 168 atoms): 2,127 to 2,764 s each on 16 vCPUs (AMD EPYC, Intel Xeon).", "LAK single point with a core hole, and its absorption at that density, in VASP, 2 runs (167 to 168 atoms): 1,834 to 2,680 s each on 16 vCPUs (AMD EPYC, Intel Xeon).", "LAK ground state, with core levels and field gradients, in VASP, 2 runs (167 to 168 atoms): 913 to 962 s each on 16 vCPUs (AMD EPYC, Intel Xeon)."]}